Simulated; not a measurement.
{"formula": "C16H26N2S2", "space_group": "P-1", "property": "Bader charges", "method": {"name": "r²SCAN+rVV10, with Bader's analysis of the density", "program": "our DFT code", "known_error": "In our tests on over 100 crystals, our DFT code's and VASP's mean charges of an element differed by 0.01 e in the median, and by about 0.3 e at most, in perchlorates, where our DFT code's match a calculation with all the electrons."}, "notes": ["Sites are numbered by element in the order of the structure's list, and are given only where an element's atoms differ by 0.05 e or more.", "A Bader charge is not an oxidation state: in a salt it's usually smaller, and in an alloy it also counts how the atoms share the space.", "Our own script averages the atoms' charges, and gives any maximum of the density on a bond between two like atoms of a non-metal or metalloid to those atoms.", "The remaining notes are on the crystal's structure and ground state.", "In a crystal of molecules, the gap in r²SCAN+rVV10 was typically 35 to 45% narrower than by G₀W₀ in our tests."], "structure": {"cell": {"a": 5.613, "b": 8.469, "c": 8.818, "alpha": 94.13, "beta": 96.01, "gamma": 102.75}, "sites": [["C", "2i", 0.0006, 0.0041, 0.2893], ["C", "2i", 0.0842, 0.4742, 0.7475], ["C", "2i", 0.1559, 0.1431, 0.2162], ["C", "2i", 0.2787, 0.6371, 0.1364], ["C", "2i", 0.2885, 0.4438, 0.3228], ["C", "2i", 0.2867, 0.2821, 0.3309], ["C", "2i", 0.3385, 0.0825, 0.1226], ["C", "2i", 0.4429, 0.5431, 0.4493], ["H", "2i", 0.0531, 0.3784, 0.6514], ["H", "2i", 0.0339, 0.1946, 0.139], ["H", "2i", 0.1007, 0.092, 0.7983], ["H", "2i", 0.1163, 0.9494, 0.3675], ["H", "2i", 0.1315, 0.9532, 0.6453], ["H", "2i", 0.1898, 0.4371, 0.8442], ["H", "2i", 0.192, 0.5863, 0.7125], ["H", "2i", 0.1616, 0.6595, 0.037], ["H", "2i", 0.2427, -0.0158, 0.0357], ["H", "2i", 0.3313, 0.7491, 0.2156], ["H", "2i", 0.4456, 0.6105, 0.0983], ["H", "2i", 0.442, 0.1806, 0.0653], ["H", "2i", 0.4706, 0.0358, 0.1965], ["N", "2i", 0.1448, 0.4973, 0.2036], ["S", "2i", 0.4725, 0.2513, 0.4918]], "relaxed_in": "r²SCAN+rVV10", "starting_structure": "a measured one from the Crystallography Open Database"}, "values": {"mean_charges_e": {"C": 0.09, "H": 0.01, "N": -1.13, "S": 0.2}, "charges_of_unlike_sites_e": {"C1": -0.02, "C2": 0.33, "C3": 0.1, "C4": 0.33, "C5": 0.45, "C6": -0.21, "C7": -0.02, "C8": -0.21}, "mean_basin_volumes_Å3": {"C": 9.0, "H": 7.0, "N": 11.2, "S": 26.7}}, "ground_state": {"method": "r²SCAN+rVV10", "program": "our DFT code", "energy_above_hull_meV_per_atom": 138, "magnetic_order": "none"}, "notes_on_the_results": {"notes": ["The remaining notes are on the crystal's structure and ground state.", "Its volume ends 9% smaller than in the measured structure from which it began. The calculation leaves out thermal and zero-point expansion."]}, "run_times": {"this_property": ["Our DFT code, r²SCAN+rVV10 single point with Bader charges (46 atoms, 112 k-points): 18 s on 16 vCPUs (AMD EPYC)."]}}